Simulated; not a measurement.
{"formula": "AlP", "space_group": "F-43m", "property": "the optical frequencies, with the atoms that move in each", "method": {"name": "lattice dynamics at Γ, starting from the crystal as relaxed in BLYP", "program": "our DFT code", "run_in": "BLYP", "as_run": ["Our DFT code calculated the vibrations at Γ by perturbation theory in BLYP, for the relaxed crystal."], "in_general": "The harmonic frequencies at the zone centre of the primitive cell are calculated in the ground state's own method and magnetic order, for a metal or an insulator. They leave out the longitudinal shift, anharmonicity and the rest of the zone, so they can't show that a crystal is stable. Against 15 or more crystals' measurements, r²SCAN's and HSE06's highest frequency was typically 2 or 3% off, more if soft. Our DFT code gives the force constants, or VASP the forces on displaced atoms, from which our own scripts take them. The scripts impose the crystal's symmetry and the acoustic sum rule, and find the modes."}, "notes": ["Our DFT code calculated the vibrations at Γ by perturbation theory in BLYP, for the relaxed crystal."], "structure": {"cell": {"a": 5.562}, "sites": [["Al", "4a", 0, 0, 0], ["P", "4c", 0.25, 0.25, 0.25]], "relaxed_in": "BLYP", "starting_structure": "a measured one from the Crystallography Open Database"}, "values": {"lowest_optical_vibration_at_Γ_in_cm⁻¹": 413, "highest_vibration_at_Γ_without_the_longitudinal_shift_in_cm⁻¹": 413}, "notes_on_the_results": {"notes": ["Optical vibrations at Γ in cm⁻¹: 413 (×3). Its kinetic energy is 53% Al and 47% P. In a polar crystal these are the transverse frequencies.", "Each element's frequency in cm⁻¹, if one of its atoms moved in every primitive cell, all in step, with the other atoms held, as a root mean square over sites and directions: Al 302 and P 282. That leaves out the forces between an atom and its own copies, the nearest 3.9 Å away, so an atom that moved alone could be far faster. The root mean square of all the frequencies at Γ, with the three acoustic ones as zero, is 292 cm⁻¹."]}, "run_times": {"this_calculation": ["Our DFT code, BLYP DFPT Γ-point phonons with their ground state (2 atoms, 7×7×7 k-mesh): 2 s on 4 vCPUs (Intel Xeon)."]}}